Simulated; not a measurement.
{"formula": "Mn3TiP6Te2O24", "space_group": "R3", "property": "magnetic ground state among collinear orders", "method": {"name": "r²SCAN+U (U = 1.7 eV on Mn and 1.4 eV on Ti)", "program": "dft", "known_error": "On oxides and halides with a U in our tests, it told rightly whether a magnet has a net moment or is an antiferromagnet in 158 of 184, missed measured ordered moments by 0.3 μB on average, and gave an order to 10 of 11 that really have none. Its competing phases and elements may have used any of our builds. Put on one zero, their energies agreed within 0.13 meV per atom in nine of ten, but about one magnetic run in fifty ended in another state."}, "notes": ["The moments are spins alone, and a site's is that within a sphere whose radius is about 0.4 of its atom's shortest bond.", "A label such as Mn1 counts that element's sites, in the structure's order.", "The values with spin–orbit coupling rest on a further run, with no atom moved and the spins started along c. All the others leave it out.", "In our tests on oxides of divalent Mn or Ni, the gap in r²SCAN with a U was mostly too narrow, by up to 1.8 eV.", "With spin–orbit coupling a gap in r²SCAN+U is usually too narrow, so it needn't be nearer the real one than the gap without."], "caution": "Some of these results are doubtful; see the notes after them.", "structure": {"cell": {"a": 8.795, "c": 21.819}, "sites": [["Mn", "3a", 0, 0, 0], ["Mn", "3a", 0, 0, 0.1808], ["Mn", "3a", 0, 0, 0.4913], ["Ti", "3a", 0, 0, 0.6821], ["P", "9b", 0.0264, 0.6681, 0.7417], ["P", "9b", 0.0396, 0.3716, 0.2451], ["Te", "3a", 0, 0, 0.3471], ["Te", "3a", 0, 0, 0.8566], ["O", "9b", 0.0089, 0.8393, 0.4091], ["O", "9b", 0.0266, 0.7935, 0.0169], ["O", "9b", 0.0126, 0.1894, 0.2552], ["O", "9b", 0.0218, 0.1958, 0.6322], ["O", "9b", 0.1194, 0.676, 0.8003], ["O", "9b", 0.1085, 0.4511, 0.1837], ["O", "9b", 0.1633, 0.6697, 0.4047], ["O", "9b", 0.1743, 0.4919, 0.5795]], "relaxed_in": "r²SCAN+U (U = 1.7 eV on Mn and 1.4 eV on Ti)", "starting_structure": "a calculated one from the Materials Project"}, "values": {"magnetic_order": "ferrimagnetic", "kind_of_order_is_decided_in_this_method": false, "net_moment_μB_per_formula_unit": 5.0, "magnetisation_T": 0.12, "site_moments_μB": {"Mn1": -4.02, "Mn2": 4.32, "Mn3": 4.09}, "with_spin_orbit": {"sizes_of_spin_moments_μB": {"Mn": {"from": 4.02, "to": 4.32}}, "net_spin_moment_μB_per_formula_unit": 5.0}, "without_it_on_the_same_k_points": {"sizes_of_spin_moments_μB": {"Mn": {"from": 4.02, "to": 4.32}}, "net_spin_moment_μB_per_formula_unit": 5.0}, "list_of_orders": [{"order": "the ground state's order (spins opposed in all of the Mn1–Mn2 pairs at 3.95 Å, none of the Mn2–Mn3 pairs at 5.10 Å and all of the Mn1–Mn2 pairs at 6.07 Å)", "energy_meV_per_magnetic_atom": -2.4}, {"order": "spins opposed in all of the Mn1–Mn2 pairs at 3.95 Å, 1/3 of the Mn2–Mn3 pairs at 5.10 Å and 1/3 of the Mn1–Mn2 pairs at 6.07 Å", "energy_meV_per_magnetic_atom": -2.0}, {"order": "spins opposed in all of the Mn1–Mn2 pairs at 3.95 Å, none of the Mn2–Mn3 pairs at 5.10 Å and none of the Mn1–Mn2 pairs at 6.07 Å", "energy_meV_per_magnetic_atom": -1.8}, {"order": "parallel spins", "energy_meV_per_magnetic_atom": 0}]}, "ground_state": {"method": "r²SCAN+U", "program": "dft", "energy_above_hull_meV_per_atom": 103}, "notes_on_the_results": {"notes": ["By their coarse meshes of k-points, the list's energies can be several meV off.", "The magnetic order is undecided, since the lowest states are too close to rank with confidence. One of them has opposed spins and no net moment, and the values are for another. Spins are opposed in all of the Mn1–Mn2 pairs at 3.95 Å and in none of the Mn2–Mn3 pairs at 5.10 Å.", "This is the lowest state found from 16 collinear starts. The list's distances and energies, per Mn, are from rougher runs with fewer k-points, on the structure relaxed from parallel spins. With the full k-points, and relaxed only where that promised a gain, this state lies 2.4 meV per Mn below parallel spins. Relaxing this order promised next to no gain, so its structure is the one to which the parallel start relaxed. The gap depends on the order: in r²SCAN+U and on the same k-points, another state, with opposed spins and no net moment, has a gap that is 0.09 eV narrower. The list leaves out further states, from −1.7 up.", "The ground state's band edges weren't searched for again with spin–orbit coupling, so its gap with that may be too wide."]}}